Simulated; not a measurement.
{"formula": "MgAuAs", "space_group": "F-43m", "property": "optical response and colour of a metal", "method": {"name": "r²SCAN", "program": "dft", "known_error": "In our tests on 21 metals, its reflectance near 633 nm missed the measured one by 4 percentage points in the median, but by 19 to 28 in copper, TiN and AuAl₂, and in an earlier test by 38 in VN."}, "notes": ["The spectrum is that of independent particles, without local fields or spin–orbit coupling. The free electrons' damping isn't calculated, but taken as 0.1 eV. The transitions between bands are smeared by 0.1 eV, and their lifetimes, which would smooth peaks and dips, are left out.", "A reflectance is a flat surface's at normal incidence, and the colour is that of its mirror reflection in daylight. They and ε are means over polarisations. The film is free-standing and has that mean ε, and the sunlight is AM1.5G. The sphere is far smaller than the wavelength, and a value for a range is a mean over photon energy. The dip is the lowest clear local minimum from 390 to 750 nm, and its place is only rough.", "r²SCAN puts the filled d bands of Au too high, so any transitions from them begin too low, in a true metal by some tenths of an eV.", "The lowest plasmon is taken as the first energy at which ε₁ rises through zero with an ε₂ under 2, or under 5 if that zero is sharp. The strongest peak of energy loss can lie far higher. Over 8 eV ε₁ often grazes zero, so the plasmon can be many eV wide, and another zero could have counted. Its energy hasn't been tested against measurement."], "values": {"unscreened_plasma_energy_of_free_electrons_eV": 2.82, "lowest_plasmon_eV": 13.32, "interband_onset_eV": null, "reflectance_percent": {"450 nm": 37, "550 nm": 35, "633 nm": 35, "650 nm": 35}, "permittivity_at_633_nm": {"ε1": 7.9, "ε2": 9.1}, "dip_in_reflectance": {"wavelength_nm": 580, "reflectance_percent": 34}, "interband_ε2": {"0.5 eV": 16, "0.75 eV": 12, "1 eV": 11, "1.25 eV": 11, "1.5 eV": 11, "2 eV": 8.8, "3 eV": 13, "5 eV": 12}, "colour_CIELAB": {"L*": 66, "a*": 0, "b*": -3, "C*": 3}, "sunlight_absorbed_by_an_opaque_piece_percent": 61, "daylight_through_a_10_nm_film_percent": 41, "absorption_of_a_small_sphere_in_water_um2_per_um3": {"400 to 700 nm": 9.2, "700 to 1350 nm": 6.3}, "mean_interband_ε2_from_800_to_2500_nm": 12}, "structure": {"cell": {"a": 6.222}, "sites": [["Mg", "4a", 0, 0, 0], ["Au", "4c", 0.25, 0.25, 0.25], ["As", "4b", 0.5, 0.5, 0.5]], "relaxed_in": "r²SCAN", "starting_structure": "a calculated one, made by putting other elements into a structure from the Materials Project or the Crystallography Open Database and relaxing it with the learned potential PET-OMat"}, "ground_state": {"method": "r²SCAN", "program": "dft", "energy_above_hull_meV_per_atom": 43, "magnetic_order": "none"}, "notes_on_the_results": {"notes": ["The mean ε₁ first rises through zero at 0.73 eV, but with an ε₂ of 15 that is too damped to count as a plasmon. The lowest zero that is sharp, or has little loss, is the plasmon at 13.32 eV.", "Up to 8 eV, the mean ε₂ of the transitions between bands has a local peak of 19 at 3.8 eV. It is already over 1 at 0.3 eV, the lowest energy that is looked at, so no onset is given. A clear window, in which it stays under 1 just above the plasmon, is looked for only where the plasmon lies under 5 eV.", "The absorption of a small sphere of it in water has no strong, clear peak between 0.5 and 5 eV, but rises to 43 μm² per μm³ by 5 eV. The sphere's plasmon needs ε₁ near −3.5 and a small ε₂."]}, "run_times": {"this_property": ["r²SCAN single point with independent-particle optics (3 atoms, 1,024 k-points, 42 bands, k·p interpolation between the k-points): 17 s on 4 vCPUs (AMD EPYC)."]}}